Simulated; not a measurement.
{"formula": "CsNO3", "space_group": "P3_1", "property": "relaxed structure and ground state", "method": {"name": "B3LYP", "program": "dft", "in_general": "The crystal is relaxed with density functional theory in a plane-wave PAW code, using B3LYP, a hybrid functional that was fitted to molecules, with a fifth of exact exchange, with spin. DFT starts from a learned potential's guess (PET-MAD or PET-OMat) where that lies near the starting structure, and from the starting structure too where the guess goes far. A few collinear magnetic orders are tried wherever a moment survives, and the relaxation keeps the starting symmetry unless such an order lowers it. All this is at 0 K, for perfectly ordered crystals, without zero-point energy, spin–orbit coupling, a Hubbard U or long-range dispersion forces. Here r²SCAN relaxes each crystal first and searches its magnetic orders. B3LYP then relaxes it again on a coarser k-mesh, and its energy is corrected to the usual mesh by the change that r²SCAN shows between the two. In HSE06, where we tested it, that leaves an error of about 2 meV per atom in an insulator, and up to 20 in a metal. Where both functionals give a crystal no moments and a gap of over 0.15 eV, and r²SCAN shows that the coarser mesh displaces its structure, that is corrected in the same way."}, "structure": {"cell": {"a": 11.214, "c": 7.948}, "sites": [["Cs", "3a", 0.0988, 0.2212, 0], ["Cs", "3a", 0.11, 0.556, 0.3514], ["Cs", "3a", 0.445, 0.2279, 0.3723], ["N", "3a", 0.0986, 0.8946, 0.1424], ["N", "3a", 0.1296, 0.5909, 0.8318], ["N", "3a", 0.4613, 0.2252, 0.8989], ["O", "3a", 0.024, 0.2458, 0.4424], ["O", "3a", 0.0652, 0.8151, 0.2652], ["O", "3a", 0.0726, 0.4652, 0.8043], ["O", "3a", 0.0963, 0.6369, 0.9554], ["O", "3a", 0.1077, 0.1138, 0.384], ["O", "3a", 0.2225, 0.6739, 0.7342], ["O", "3a", 0.414, 0.3022, 0.9328], ["O", "3a", 0.4208, 0.1485, 0.7734], ["O", "3a", 0.5514, 0.225, -0.007]], "relaxed_in": "B3LYP", "starting_structure": "a calculated one from the Materials Project", "before_relaxation": {"space_group": "P3_1", "cell": {"a": 10.846, "c": 7.681}, "sites": [["Cs", "3a", 0.099, 0.2217, 0], ["Cs", "3a", 0.1089, 0.5537, 0.3512], ["Cs", "3a", 0.4451, 0.2305, 0.3765], ["N", "3a", 0.0977, 0.8997, 0.1348], ["N", "3a", 0.136, 0.5983, 0.8257], ["N", "3a", 0.4677, 0.2278, 0.9083], ["O", "3a", 0.0091, 0.2324, 0.4275], ["O", "3a", 0.0718, 0.8179, 0.2624], ["O", "3a", 0.0745, 0.4668, 0.8003], ["O", "3a", 0.103, 0.6503, 0.9523], ["O", "3a", 0.1097, 0.1049, 0.3781], ["O", "3a", 0.2337, 0.6821, 0.7225], ["O", "3a", 0.4222, 0.3107, 0.9466], ["O", "3a", 0.4229, 0.1486, 0.7768], ["O", "3a", 0.561, 0.224, 0.0044]]}}, "values": {"volume_Å3_per_atom": 19.23, "density_g_per_cm3": 3.37, "formation_energy_eV_per_atom": -0.956, "band_gap_eV": 5.7, "least_direct_gap_eV": 5.72, "magnetic_order": "none"}, "notes_on_the_results": {"notes": ["Relaxed CsNO₃: space group P3_1, 45 atoms in the primitive cell, 19.23 Å³ per atom, 3.37 g/cm³", "Neighbours: Cs1 and Cs3 have 12 O at 3.21 to 3.76 Å [more O from 4.28 Å]. Cs2 has 11 O at 3.19 to 3.71 Å [1 more O at 3.88 Å]. N1, N2 and N3 have 3 O at 1.24 to 1.26 Å. O1, O2, O4, O6, O8 and O9 have 1 N at 1.25 to 1.26 Å and 4 Cs at 3.19 to 3.74 Å. O3 has 1 N at 1.24 Å and 3 Cs (1 at 3.21, 1 at 3.29 and 1 at 3.71 Å). O5 has 1 N at 1.26 Å and 4 Cs at 3.30 to 3.34 Å. O7 has 1 N at 1.25 Å and 3 Cs (1 at 3.22, 1 at 3.32 and 1 at 3.65 Å). The shortest Cs–N distance is 3.76 Å.", "Formation energy: −0.956 eV per atom, from bcc Cs (space group Im-3m), N₂ molecules and O₂ molecules.", "Magnetism: no moments.", "r²SCAN had relaxed the crystal to 17.56 Å³ per atom.", "Band gap (B3LYP): 5.70 eV, indirect, from Γ to L. The least direct gap is 5.72 eV, at L. The nitrate ion also absorbs light near 4.1 eV, by an excitation within the ion, which a band gap leaves out (in water at 303 nm: Holliman et al., 2017, Sci. Rep. 7, 11105). On this structure r²SCAN's gap is 3.99 eV, and its least direct gap is 4.01 eV."]}, "run_times": {"this_calculation": ["The learned potential PET-MAD, first guess at the structure, which DFT may not use (45 atoms): 22 s on 4 vCPUs (Intel Xeon).", "r²SCAN single point, 3 runs (45 atoms): from 12 s (12 k-points, spin-polarised) to 35 s (48 k-points) on 16 vCPUs (AMD EPYC), summing to 65 s.", "r²SCAN single point (45 atoms, 9 k-points): 24 s on 4 vCPUs (Intel Xeon).", "r²SCAN relaxation (45 atoms, 12 k-points, 5 steps): 23 s on 16 vCPUs (Intel Xeon).", "B3LYP relaxation (45 atoms, 9 k-points, 7 steps): 1.8 min on 16 vCPUs (AMD EPYC).", "r²SCAN single point with band energies, 2 runs (45 atoms, 12 k-points): 14 s (bands at 12 k-points) and 15 s (bands at 16 k-points) on 16 vCPUs (AMD EPYC).", "B3LYP single point with band energies (45 atoms, 9 k-points, bands at 1 k-point): 58 s on 16 vCPUs (AMD EPYC).", "Together these used 79 vCPU-minutes."]}}